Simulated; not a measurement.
{"formula": "RbNa3(O2)4", "space_group": "I4/mmm", "property": "magnetic ground state among collinear orders", "method": {"name": "r²SCAN", "program": "dft", "known_error": "On oxides and halides that come out as metals without a U in our tests, it told rightly whether a magnet has a net moment or is an antiferromagnet in 25 of 44, and gave moments to 32 of 38 that have no magnetic order. Its competing phases and elements may have used any of our builds. Put on one zero, their energies agreed within 0.13 meV per atom in nine of ten, but about one magnetic run in fifty ended in another state."}, "notes": ["The moments are spins alone, and a site's is that within a sphere whose radius is about 0.4 of its atom's shortest bond.", "r²SCAN can give a metal moments that are too large, or that the real one lacks, and can choose the wrong order."], "caution": "Some of these results are doubtful; see the notes after them.", "values": {"magnetic_order": "ferromagnetic", "kind_of_order_is_decided_in_this_method": false, "net_moment_μB_per_formula_unit": 4.0, "magnetisation_T": 0.26, "site_moments_μB": {"O": 0.33}, "spin_polarisation_at_fermi_level_percent": -100, "whole_band_gap_of_the_insulating_spin_eV": 3.92, "list_of_orders": [{"order": "parallel spins", "energy_meV_per_magnetic_atom": 0}, {"order": "spins opposed in all of the O–O pairs at 2.93 Å and none at 3.03 Å", "energy_meV_per_magnetic_atom": 3.4}, {"order": "spins opposed in all of the O–O pairs at 2.93 Å and all at 3.03 Å", "energy_meV_per_magnetic_atom": 5.6}, {"order": "spins opposed in all of the O–O pairs at 2.93 Å and half at 3.03 Å", "energy_meV_per_magnetic_atom": 6.5}]}, "structure": {"cell": {"a": 6.471, "c": 8.469}, "sites": [["Rb", "2a", 0, 0, 0], ["Na", "2b", 0, 0, 0.5], ["Na", "4d", 0, 0.5, 0.25], ["O", "16m", 0.2344, 0.2344, 0.3272]], "relaxed_in": "r²SCAN", "starting_structure": "a calculated one from the Alexandria database"}, "ground_state": {"method": "r²SCAN", "program": "dft", "energy_above_hull_meV_per_atom": 27}, "notes_on_the_results": {"notes": ["By their coarse meshes of k-points, the list's energies can be several meV off.", "The polarisation is averaged over about 0.1 eV, and is negative since it favours the minority spin.", "The magnetic order is undecided, since the lowest states are too close to rank with confidence. One of them has opposed spins and no net moment, and the values are for another.", "This is the lowest state found from eight collinear starts. The list's distances and energies, per O, are from rougher runs with fewer k-points, on the structure relaxed from parallel spins. With the two compared states relaxed and with the full k-points, the best other state lies 3.3 meV per O higher. The list leaves out further states, from +7.2 up.", "It is a half-metal, with its gap in the majority spin. The crystal's O₂ or O₃ groups have unpaired electrons, which r²SCAN spreads into a band. The superoxides of K, Rb and Cs are really insulators (Kováčik et al., 2012, arXiv:1206.1423), and this crystal may well be one too."]}}